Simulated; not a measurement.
{"material": "amorphous As₁₆Se₄₈S₂₆Te₁₀", "family": "infrared chalcogenide glasses", "design": {"base": "Se", "second": "As", "second_percent": 16, "third": "Te", "third_percent": 10, "fourth": "S", "fourth_percent": 26}, "nominal_atomic_percent": {"As": 16.0, "S": 26.0, "Se": 48.0, "Te": 10.0}, "method": "One cell of this glass, which learned potentials quenched from the melt and DFT then relaxed. One cell's values scatter about the glass's. The melts were cooled under a load, which was chosen to bring six trial glasses near their measured densities. So fast a quench leaves more disorder than a real glass has, and the composition may really crystallise or unmix. VASP then calculated the cells in r²SCAN+rVV10 at one k-point, without spin. A cell counts as relaxed if no force is over 0.15 eV/Å. A learned potential proposes how the ions follow a strain or a field, and directions in which it slides are pinned. That can leave one cell's modulus a fifth too high. The moduli are Voigt's averages, an upper bound. Neighbours are counted within 0.4 Å of the sum of their covalent radii but not across four-membered rings, and their means are over the atoms. The mean bond length averages each kind of bond's median. The formation energy is from the elements' crystals and molecules, whose runs had their own cutoff and k-meshes, with no correction. The electrons' responses are plain r²SCAN's. The spectrum is of independent electrons on a finer mesh, with the empty bands raised by HSE06's shift. Tauc's line is fitted where α is 100,000 to 400,000 per cm. The index is at 1550 nm, from that spectrum alone. The index leaves out the defects' absorption, below the Tauc gap or under 0.25 eV in r²SCAN. A nearly gapless cell's index can be a fifth from the others'.", "check_against_measurements": {"summary": "Against measurements on chalcogenide films and glasses, this method's mean error, and its root-mean-square error in a change, were: density 3% low and 4% (32 cases, and 1 with no value); Young's modulus 14% low and 20% (32 cases); index 7% high and 11% (18 cases); dielectric constant κ 4% high and 24% (8 cases, and 2 with no value); Tauc gap 22% low and 29% (27 cases). Over amorphous materials of all sorts, they were 1% high and 2% for 50 bond lengths, and 1% high and 13% for 53 coordination numbers. Between like materials the Tauc gap did no better than predicting no change. There were too few cases to judge dielectric constant κ. No formation energy or thermal conductivity was compared.", "properties": {"density": {"bar": "met", "least_change_taken_as_resolved": "10%"}, "Young's modulus": {"bar": "missed, with an error in a change of 20%, against a bar of 13% and 44% for predicting no change", "least_change_taken_as_resolved": "22%"}, "refractive index": {"bar": "missed, with an error in a change of 11%, against a bar of 3.5% and 22% for predicting no change", "least_change_taken_as_resolved": "13%"}, "mean bond length": {"bar": "missed, with an error in a change of 2.7% among films, against a bar of 2% and 22% for predicting no change", "least_change_taken_as_resolved": "4%"}, "mean coordination number": {"bar": "missed, with an error in a change of 13% (15% among films), against a bar of 10% and 69% for predicting no change", "least_change_taken_as_resolved": "17%"}}, "failed": {"Tauc gap, between like materials": "an error in a change of 29%, against a bar of 9% and 24% for predicting no change"}}, "atoms_in_the_cell": {"As": 16, "S": 26, "Se": 48, "Te": 10}, "density_g_per_cm3": 3.893, "youngs_modulus_gpa": 12.236, "mean_coordination": 2.2, "mean_bond_length_angstrom": 2.374, "formation_energy_ev_per_atom": 0.054, "refractive_index": 2.734, "tauc_gap_ev": 1.391, "bulk_modulus_gpa": 10.508, "shear_modulus_gpa": 4.685, "hse06_gap_between_levels_at_gamma_ev": 1.509, "failures": ["It gave no response to a field. The electrons didn't reach self-consistency."], "structure_from_the_learned_potential": {"cubic_cell_side_angstrom": 14.369, "positions_angstrom": {"As": [[10.086, 6.703, 4.572], [10.686, 5.522, 9.085], [4.335, 13.205, 0.783], [8.598, 13.781, 7.925], [9.492, 9.565, 12.962], [8.986, 6.768, 0.059], [12.036, 10.299, 1.15], [14.148, 6.388, 3.837], [7.299, 8.461, 5.388], [13.048, 3.55, 13.504], [12.545, 7.045, 14.102], [5.287, 7.537, 10.399], [0.215, 0.378, 13.165], [2.624, 1.411, 9.724], [1.887, 11.855, 13.257], [7.75, 1.081, 13.219]], "S": [[7.247, 6.69, 9.624], [0.601, 2.45, 13.936], [3.565, 13.915, 6.384], [12.837, 9.05, 10.439], [13.265, 4.784, 5.184], [5.824, 10.16, 2.855], [4.621, 5.003, 12.884], [9.301, 8.908, 0.76], [8.165, 4.134, 6.263], [2.18, 3.467, 10.938], [13.77, 11.803, 1.248], [9.743, 7.339, 12.377], [2.503, 4.89, 9.532], [13.509, 8.536, 1.226], [5.527, 13.746, 6.848], [1.619, 5.29, 3.008], [3.025, 11.35, 0.925], [11.319, 8.52, 4.084], [14.133, 5.42, 14.294], [5.583, 7.221, 6.232], [14.023, 0.015, 4.048], [8.706, 0.45, 0.798], [8.46, 0.104, 10.067], [4.85, 4.944, 4.16], [5.945, 1.945, 14.327], [6.991, 11.664, 11.447]], "Se": [[11.413, 12.095, 4.33], [0.638, 12.653, 10.64], [6.933, 2.211, 6.189], [1.559, 8.003, 12.307], [0.097, 11.427, 5.56], [7.865, 11.166, 2.689], [14.18, 0.522, 10.765], [4.138, 5.909, 0.432], [0.865, 4.375, 8.143], [2.903, 0.389, 2.034], [10.021, 11.107, 10.029], [8.643, 11.331, 8.139], [13.453, 3.836, 11.116], [1.684, 2.205, 7.613], [7.902, 7.066, 3.523], [7.686, 4.496, 12.493], [0.771, 7.646, 5.616], [10.962, 5.783, 1.075], [13.92, 7.732, 9.095], [5.681, 9.517, 9.064], [11.71, 10.575, 13.147], [4.358, 2.774, 12.975], [4.989, 1.903, 9.29], [10.22, 3.471, 6.3], [6.476, 13.587, 10.534], [4.448, 8.851, 7.173], [5.35, 3.407, 2.623], [9.146, 7.474, 6.702], [12.288, 10.962, 9.414], [12.73, 3.386, 3.576], [12.345, 6.733, 7.685], [11.681, 5.42, 11.231], [5.649, 8.502, 1.483], [9.489, 12.92, 14.308], [2.461, 11.004, 5.278], [12.255, 0.001, 13.507], [4.865, 9.489, 13.743], [9.332, 2.912, 12.806], [5.047, 3.074, 7.237], [0.291, 1.993, 3.507], [6.382, 12.225, 5.519], [12.69, 13.718, 1.377], [10.97, 14.171, 7.652], [7.14, 4.573, 10.16], [2.796, 4.626, 4.792], [10.986, 3.208, 8.527], [3.516, 13.56, 12.841], [6.43, 8.27, 12.407]], "Te": [[2.254, 8.907, 3.929], [0.272, 13.775, 6.467], [10.365, 10.096, 5.74], [2.364, 12.922, 8.605], [6.791, 13.49, 3.258], [10.313, 14.166, 5.176], [2.834, 10.079, 11.455], [4.432, 1.3, 3.856], [2.084, 7.621, 0.365], [7.215, 11.711, 13.91]]}}, "structure_relaxed_by_dft": {"cubic_cell_side_angstrom": 14.467, "positions_angstrom": {"As": [[10.398, 7.128, 4.955], [10.495, 5.423, 9.466], [4.735, 13.728, 0.589], [8.555, 13.764, 8.013], [10.213, 10.035, 13.425], [9.099, 7.418, 0.501], [12.779, 10.307, 1.371], [14.075, 5.923, 3.784], [7.269, 8.541, 5.529], [13.195, 3.548, 13.698], [12.685, 7.072, 0.144], [5.115, 7.273, 10.523], [0.377, 0.496, 12.789], [2.684, 1.84, 9.564], [2.128, 12.336, 13.49], [7.931, 1.481, 13.187]], "S": [[7.308, 6.663, 10.058], [0.724, 2.492, 13.806], [3.571, 14.019, 6.022], [12.421, 8.78, 10.454], [12.975, 4.189, 4.899], [5.175, 9.508, 3.028], [4.686, 4.97, 12.785], [9.918, 9.482, 1.13], [8.559, 4.366, 6.379], [2.193, 3.899, 10.485], [0.206, 11.591, 1.407], [9.718, 7.87, 12.83], [1.985, 5.18, 8.899], [13.897, 8.309, 1.628], [5.497, 13.97, 6.596], [1.538, 4.918, 3.038], [3.331, 11.933, 0.911], [11.542, 8.961, 4.412], [14.163, 5.337, 0.354], [5.873, 6.974, 6.418], [0.605, 14.228, 4.384], [8.735, 0.28, 0.437], [8.477, 14.424, 10.179], [4.846, 5.409, 3.809], [5.968, 2.025, 14.252], [6.842, 11.602, 11.385]], "Se": [[11.754, 12.428, 4.471], [0.132, 13.072, 9.971], [6.798, 3.059, 6.041], [2.208, 8.625, 10.874], [14.312, 11.358, 5.864], [7.197, 10.48, 2.616], [13.938, 0.824, 10.54], [3.219, 5.931, 14.108], [0.443, 4.088, 7.776], [3.285, 0.791, 1.839], [9.807, 11.12, 10.213], [8.416, 11.328, 8.272], [13.461, 4.16, 11.386], [1.854, 2.251, 7.295], [8.237, 7.252, 3.739], [7.884, 5.015, 13.295], [0.407, 7.061, 5.721], [10.888, 6.039, 1.426], [13.63, 7.537, 9.154], [5.477, 9.235, 9.161], [12.643, 10.306, 13.447], [4.499, 2.761, 12.751], [5.044, 1.985, 9.071], [10.394, 3.267, 6.843], [6.478, 13.698, 10.786], [4.376, 8.319, 7.285], [5.489, 3.968, 2.21], [9.255, 8.057, 6.926], [12.038, 10.83, 9.624], [13.163, 2.688, 3.332], [12.179, 6.239, 7.804], [11.587, 5.606, 11.579], [4.873, 7.991, 1.495], [9.27, 12.831, 13.894], [2.032, 10.392, 6.369], [12.799, 14.141, 13.774], [4.555, 9.355, 13.907], [9.389, 3.349, 13.795], [5.293, 3.851, 7.643], [0.862, 1.857, 3.843], [6.387, 12.137, 5.739], [13.717, 13.587, 1.417], [10.942, 14.08, 7.95], [7.477, 4.674, 10.914], [3.012, 4.694, 4.706], [10.703, 3.048, 9.169], [3.812, 13.931, 12.747], [6.13, 8.247, 12.515]], "Te": [[1.837, 8.802, 4.438], [0.063, 13.759, 6.779], [10.304, 10.598, 5.806], [2.374, 13.156, 8.302], [6.67, 12.867, 3.231], [10.859, 0.113, 5.455], [3.301, 10.921, 11.523], [5.066, 1.727, 3.362], [1.367, 7.052, 12.681], [7.079, 11.44, 13.825]]}}, "run_times": ["melt and quench on a learned NEP in LAMMPS, and an anneal on PET-MAD-S 1.6, 6 runs (100 atoms): 809 to 898 s each on 4 vCPUs (Intel Xeon).", "r²SCAN+rVV10 relaxation in VASP, 6 runs (100 atoms): 944 to 4,219 s each on 16 vCPUs (AMD EPYC, Intel Xeon).", "r²SCAN response to a field in VASP, with no result, 2 runs: 173 to 25,544 s each on 16 vCPUs (AMD EPYC).", "r²SCAN+rVV10 elastic constants in VASP, 5 runs (100 atoms): 1,009 to 2,564 s each on 16 vCPUs (AMD EPYC, Intel Xeon).", "HSE06 levels in VASP, 4 runs (100 atoms): 166 to 219 s each on 16 vCPUs (AMD EPYC, Intel Xeon).", "r²SCAN optical spectrum in VASP, 4 runs (100 atoms): 624 to 1,053 s each on 16 vCPUs (AMD EPYC).", "r²SCAN response to a field in VASP, 2 runs (100 atoms): 2,176 to 2,704 s each on 16 vCPUs (AMD EPYC, Intel Xeon).", "r²SCAN+rVV10 force constants in VASP, 2 runs (100 atoms): 756 to 809 s each on 16 vCPUs (AMD EPYC)."]}